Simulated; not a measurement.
{"formula": "BaGeO3", "space_group": "C2/c", "property": "phonon spectrum", "method": {"name": "harmonic phonons by finite displacements in r²SCAN", "program": "The DFT code for the forces and phonopy 4.13 for the interpolation, with our own scripts for the force constants and sums", "known_error": "In our tests of r²SCAN on insulators without moments, the highest optical frequency at Γ, without any longitudinal shift, was typically 1.3% from the measured one (91 crystals) and the entropy at 298 K 1.2% (62), with nine in ten within about 6 and 4%, but one soft polar mode was 30% too low."}, "notes": ["The force constants are from frozen waves at 6 distinct wavevectors, on a superlattice that is at least 15 Å across.", "The LO–TO splitting is from Born charges and ε∞ found by perturbation theory with r²SCAN.", "The sums over the modes are given whether or not the crystal survives to each temperature, and leave out anharmonicity and thermal expansion.", "An instability between the calculated wavevectors could be missed, as could a weak one to a uniform strain.", "The Debye temperature is that of a Debye spectrum with the same mean frequency, and can lie far from the usual one, which rests on the sound waves.", "The dispersion's lines are in the reciprocal axes of the conventional cell, and run from Γ up to the wave that doubles the primitive cell. A point with * is interpolated, which is least sure for the lowest branches, and can make a real mode imaginary. At ζ = 0 the longitudinal modes have their shift for that direction.", "Wavevectors q are in the reciprocal axes of the conventional cell.", "The remaining notes are on the crystal's structure and ground state.", "The gap in r²SCAN is typically 20 to 30% too narrow, by our tests."], "values": {"has_imaginary_modes": false, "highest_frequency_cm-1": 869, "optical_frequencies_at_gamma_cm-1": [64, 66, 89, 89, 89, 91, 91, 92, 95, 96, 97, 98, 99, 99, 100, 101, 120, 122, 124, 126, 130, 134, 139, 141, 143, 145, 146, 151, 154, 162, 163, 171, 183, 187, 190, 190, 192, 240, 241, 247, 247, 258, 259, 263, 267, 267, 275, 277, 279, 295, 300, 300, 304, 308, 310, 345, 345, 351, 352, 369, 369, 379, 415, 459, 462, 476, 478, 482, 484, 722, 724, 726, 728, 742, 742, 794, 794, 795, 803, 805, 806, 807, 828, 828, 830, 831, 869], "frequencies_at_zone_boundary_cm-1": {"q = (0, 0, 1/2)": [42, 42, 43, 43, 77, 77, 88, 88, 90, 90, 92, 92, 96, 96, 98, 98, 101, 101, 101, 101, 122, 122, 124, 124, 133, 133, 139, 139, 146, 146, 169, 169, 171, 171, 185, 185, 191, 191, 195, 195, 241, 241, 247, 247, 260, 260, 263, 263, 268, 268, 280, 280, 298, 298, 300, 300, 315, 315, 342, 342, 345, 345, 374, 374, 415, 415, 460, 460, 474, 474, 485, 485, 722, 722, 728, 728, 742, 742, 795, 795, 803, 803, 807, 807, 828, 828, 831, 831, 869, 869], "q = (1, 0, 0)": [51, 54, 58, 58, 61, 77, 78, 80, 82, 83, 86, 87, 91, 99, 100, 100, 103, 106, 108, 113, 119, 121, 123, 128, 139, 140, 143, 143, 146, 146, 158, 159, 162, 167, 174, 181, 182, 186, 189, 191, 230, 235, 245, 249, 268, 270, 271, 276, 279, 279, 282, 283, 285, 289, 313, 315, 315, 318, 339, 341, 345, 366, 366, 368, 398, 409, 461, 463, 477, 483, 491, 496, 722, 725, 736, 741, 741, 742, 791, 799, 803, 807, 811, 812, 823, 828, 832, 833, 835, 837], "q = (1/2, 1/2, 1/2)": [51, 55, 59, 64, 68, 69, 72, 75, 79, 83, 86, 90, 94, 100, 102, 103, 104, 107, 108, 111, 111, 121, 121, 130, 135, 140, 142, 144, 147, 150, 159, 159, 160, 168, 175, 181, 183, 186, 187, 192, 233, 234, 240, 254, 268, 270, 272, 274, 276, 280, 281, 284, 286, 289, 306, 316, 318, 320, 339, 345, 345, 355, 360, 373, 402, 414, 462, 462, 477, 484, 491, 493, 724, 725, 732, 741, 742, 742, 792, 798, 805, 808, 810, 812, 824, 827, 830, 830, 838, 839], "q = (1, 0, 1/2)": [53, 53, 64, 64, 73, 73, 75, 75, 77, 77, 88, 88, 95, 95, 101, 101, 104, 104, 107, 107, 123, 123, 129, 129, 137, 137, 142, 142, 143, 143, 161, 161, 169, 169, 173, 173, 181, 181, 191, 191, 233, 233, 247, 247, 271, 271, 276, 276, 277, 277, 280, 280, 286, 286, 313, 313, 320, 320, 340, 340, 353, 353, 364, 364, 406, 406, 462, 462, 483, 483, 492, 492, 722, 722, 741, 741, 744, 744, 793, 793, 804, 804, 807, 807, 829, 829, 832, 832, 835, 835], "q = (1/2, 1/2, 0)": [53, 56, 57, 61, 70, 72, 73, 80, 82, 83, 86, 86, 92, 98, 100, 100, 104, 105, 111, 112, 121, 122, 126, 126, 135, 137, 139, 142, 143, 147, 162, 163, 165, 168, 170, 179, 181, 183, 188, 195, 231, 237, 242, 254, 267, 268, 273, 276, 278, 279, 283, 285, 285, 288, 306, 315, 319, 320, 339, 340, 355, 358, 364, 368, 390, 417, 461, 463, 476, 485, 488, 497, 719, 722, 737, 741, 741, 754, 793, 795, 802, 804, 809, 809, 823, 830, 830, 835, 835, 840]}, "dispersion_cm-1": {"(ζ, 0, 0)": {"ζ = 0": [0, 0, 0, 64, 66, 89, 89, 89, 91, 91, 92, 95, 96, 97, 98, 99, 99, 100, 104, 120, 122, 124, 130, 134, 139, 141, 142, 143, 145, 146, 151, 158, 163, 164, 176, 183, 188, 190, 190, 192, 240, 241, 247, 247, 259, 259, 267, 267, 273, 275, 277, 279, 300, 300, 304, 308, 310, 338, 345, 345, 351, 352, 369, 370, 387, 415, 459, 462, 476, 482, 484, 498, 724, 726, 728, 742, 742, 756, 794, 795, 803, 805, 806, 807, 811, 828, 830, 831, 839, 869], "ζ = 1/2*": [33, 34, 60, 66, 66, 74, 81, 81, 86, 86, 87, 92, 93, 94, 98, 99, 102, 103, 106, 114, 122, 126, 128, 131, 135, 139, 141, 144, 148, 152, 153, 160, 161, 169, 176, 180, 185, 186, 189, 192, 238, 240, 243, 245, 262, 267, 270, 271, 276, 276, 280, 282, 292, 293, 306, 310, 317, 331, 340, 343, 346, 362, 364, 368, 394, 413, 460, 462, 476, 482, 487, 497, 722, 728, 729, 741, 742, 750, 793, 796, 803, 806, 809, 810, 812, 830, 831, 832, 838, 855], "ζ = 1": [51, 54, 58, 58, 61, 77, 78, 80, 82, 83, 86, 87, 91, 99, 100, 100, 103, 106, 108, 113, 119, 121, 123, 128, 139, 140, 143, 143, 146, 146, 158, 159, 162, 167, 174, 181, 182, 186, 189, 191, 230, 235, 245, 249, 268, 270, 271, 276, 279, 279, 282, 283, 285, 289, 313, 315, 315, 318, 339, 341, 345, 366, 366, 368, 398, 409, 461, 463, 477, 483, 491, 496, 722, 725, 736, 741, 741, 742, 791, 799, 803, 807, 811, 812, 823, 828, 832, 833, 835, 837]}, "(0, ζ, 0)": {"ζ = 0": [0, 0, 0, 64, 66, 89, 89, 89, 91, 91, 92, 96, 97, 98, 98, 99, 99, 101, 103, 120, 122, 126, 130, 134, 139, 141, 143, 145, 146, 149, 151, 154, 162, 163, 171, 183, 187, 190, 191, 192, 240, 241, 247, 247, 258, 259, 263, 267, 275, 277, 279, 287, 295, 300, 300, 304, 310, 341, 345, 346, 352, 362, 369, 369, 379, 415, 459, 462, 476, 478, 484, 505, 722, 724, 726, 742, 742, 778, 794, 794, 795, 803, 805, 806, 807, 827, 828, 830, 840, 869], "ζ = 1/2*": [45, 55, 63, 67, 68, 71, 75, 79, 79, 83, 87, 87, 92, 97, 97, 101, 104, 105, 106, 115, 119, 126, 127, 133, 134, 136, 140, 142, 142, 150, 160, 163, 165, 169, 170, 177, 183, 186, 188, 189, 231, 237, 242, 258, 266, 270, 274, 274, 277, 277, 283, 284, 287, 287, 304, 314, 315, 325, 340, 343, 343, 364, 367, 371, 386, 417, 461, 463, 477, 482, 491, 498, 723, 723, 733, 741, 742, 756, 791, 795, 797, 808, 808, 812, 816, 830, 831, 834, 838, 838], "ζ = 1": [51, 54, 58, 58, 61, 77, 78, 80, 82, 83, 86, 87, 91, 99, 100, 100, 103, 106, 108, 113, 119, 121, 123, 128, 139, 140, 143, 143, 146, 146, 158, 159, 162, 167, 174, 181, 182, 186, 189, 191, 230, 235, 245, 249, 268, 270, 271, 276, 279, 279, 282, 283, 285, 289, 313, 315, 315, 318, 339, 341, 345, 366, 366, 368, 398, 409, 461, 463, 477, 483, 491, 496, 722, 725, 736, 741, 741, 742, 791, 799, 803, 807, 811, 812, 823, 828, 832, 833, 835, 837]}, "(0, 0, ζ)": {"ζ = 0": [0, 0, 0, 64, 66, 89, 89, 89, 91, 91, 92, 95, 96, 97, 98, 99, 99, 100, 101, 120, 122, 124, 126, 130, 135, 139, 141, 143, 145, 146, 151, 158, 163, 166, 183, 187, 190, 190, 192, 210, 240, 241, 247, 247, 258, 259, 263, 267, 267, 275, 277, 279, 295, 300, 300, 304, 308, 310, 345, 345, 351, 352, 369, 369, 415, 415, 459, 462, 476, 478, 482, 484, 722, 724, 726, 728, 742, 742, 794, 795, 803, 805, 806, 807, 827, 828, 830, 831, 869, 869], "ζ = 1/4*": [22, 22, 39, 58, 58, 88, 89, 89, 90, 91, 94, 95, 97, 97, 99, 99, 100, 101, 101, 113, 121, 122, 124, 125, 131, 135, 138, 140, 146, 151, 158, 166, 167, 174, 183, 184, 190, 191, 191, 206, 240, 241, 247, 247, 260, 260, 262, 265, 269, 273, 278, 280, 296, 299, 300, 302, 307, 318, 338, 345, 345, 356, 365, 376, 415, 415, 460, 461, 474, 478, 482, 486, 722, 723, 727, 728, 742, 742, 795, 795, 803, 804, 806, 807, 827, 828, 831, 831, 869, 869], "ζ = 1/2": [42, 42, 43, 43, 77, 77, 88, 88, 90, 90, 92, 92, 96, 96, 98, 98, 101, 101, 101, 101, 122, 122, 124, 124, 133, 133, 139, 139, 146, 146, 169, 169, 171, 171, 185, 185, 191, 191, 195, 195, 241, 241, 247, 247, 260, 260, 263, 263, 268, 268, 280, 280, 298, 298, 300, 300, 315, 315, 342, 342, 345, 345, 374, 374, 415, 415, 460, 460, 474, 474, 485, 485, 722, 722, 728, 728, 742, 742, 795, 795, 803, 803, 807, 807, 828, 828, 831, 831, 869, 869]}}, "density_of_states": {"bin_width_cm-1": 50, "percent_of_modes": [2, 15, 16, 12, 4, 12, 7, 4, 2, 7, 0, 0, 0, 0, 6, 3, 10, 0]}, "mean_frequency_cm-1": 331, "mean_frequency_by_element_cm-1": {"Ba": 101, "Ge": 293, "O": 420}, "debye_temperature_of_the_mean_frequency_K": 635, "widest_gap_cm-1": 214, "branch_groups": [{"branches": 40, "range_cm-1": [0, 210], "kinetic_energy_percent": {"Ba": 44, "O": 33, "Ge": 22}}, {"branches": 26, "range_cm-1": [230, 417], "kinetic_energy_percent": {"O": 79, "Ge": 20}}, {"branches": 2, "range_cm-1": [459, 463], "kinetic_energy_percent": {"O": 97}}, {"branches": 4, "range_cm-1": [473, 505], "kinetic_energy_percent": {"O": 60, "Ge": 40}}, {"branches": 6, "range_cm-1": [719, 778], "kinetic_energy_percent": {"O": 90, "Ge": 10}}, {"branches": 12, "range_cm-1": [790, 869], "kinetic_energy_percent": {"O": 86, "Ge": 14}}], "zero_point_energy_meV_per_atom": 61.6, "vibrational_free_energy_meV_per_atom": {"50 K": 61, "100 K": 58, "200 K": 45, "298 K": 24, "600 K": -78, "1000 K": -269}, "vibrational_entropy_J_per_K_mol_atoms": {"50 K": 2.5, "100 K": 7.9, "200 K": 17.3, "298 K": 24.5, "600 K": 39.5, "1000 K": 51.7}, "isochoric_heat_capacity_J_per_K_mol_atoms": {"50 K": 5.0, "100 K": 10.6, "200 K": 16.5, "298 K": 19.5, "600 K": 23.1, "1000 K": 24.2}, "isochoric_specific_heat_at_298_K_J_per_g_K": 0.379, "mean_on_site_force_constant_N_per_m": {"Ba": 97, "Ge": 584, "O": 228}, "rms_displacement_along_one_axis_at_298_K_Å": {"Ba": 0.092, "Ge": 0.083, "O": 0.108}, "rms_displacement_along_one_axis_at_0_K_Å": {"Ba": 0.038, "Ge": 0.038, "O": 0.063}, "rms_displacement_by_axis_at_298_K_Å": {"Ba": {"a": 0.093, "b": 0.094, "c": 0.089}, "Ge": {"a": 0.085, "b": 0.086, "c": 0.077}, "O": {"a": 0.111, "b": 0.111, "c": 0.104}}}, "structure": {"cell": {"a": 13.221, "b": 7.651, "c": 11.681, "beta": 111.69}, "sites": [["Ba", "4c", 0.25, 0.25, 0], ["Ba", "8f", 0.0869, 0.2404, 0.4993], ["Ge", "4e", 0, 0.8319, 0.25], ["Ge", "8f", 0.1243, 0.4577, 0.2468], ["O", "4e", 0, 0.3635, 0.25], ["O", "8f", 0.0479, 0.069, 0.8919], ["O", "8f", 0.1093, 0.3078, 0.7484], ["O", "8f", 0.1253, 0.409, 0.1037], ["O", "8f", 0.2212, 0.4085, 0.3885]], "relaxed_in": "r²SCAN", "starting_structure": "a calculated one from the Alexandria database"}, "ground_state": {"method": "r²SCAN", "program": "dft", "energy_above_hull_meV_per_atom": 0, "magnetic_order": "none"}, "notes_on_the_results": {"notes": ["The optical frequencies at Γ are without the shift of the longitudinal modes, which takes none above the highest.", "The zone's boundary is listed only where a wave doubles the cell. The softest mode there has 63% of its kinetic energy on Ba, 21% on Ge and 16% on O."]}, "run_times": {"this_property": ["r²SCAN single point (30 atoms, 24 k-points): 29 s on 4 vCPUs (AMD EPYC).", "r²SCAN single point, 215 runs: from 13 s (30 atoms, 24 k-points) to 78 s (60 atoms, 12 k-points) on 16 vCPUs, summing to 85 min.", "r²SCAN DFPT permittivity and Born charges with their ground state (30 atoms, 18 k-points, further k-points of its own for the field's response): 48 s on 16 vCPUs (AMD EPYC).", "phonopy, phonon spectrum and thermal properties from given force constants (30 atoms): 18 s on 4 vCPUs (Intel Xeon).", "phonopy, phonon density of states from given force constants (30 atoms): 5 s on 4 vCPUs (Intel Xeon).", "phonopy, phonon dispersion from given force constants (30 atoms): 2 s on 4 vCPUs (Intel Xeon).", "Together these used 23 vCPU-hours."]}}